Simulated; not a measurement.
{"formula": "Zr2TiNi3PdAs4", "space_group": "Pm", "property": "relaxed structure and formation energy", "method": {"name": "r²SCAN", "program": "dft", "known_error": "On compounds other than oxides and halides in our tests, it missed measured formation enthalpies by 0.06 eV per atom and volumes by 1.6% on average. Its competing phases and elements may have used any of our builds. Put on one zero, their energies agreed within 0.13 meV per atom in nine of ten, but about one magnetic run in fifty ended in another state."}, "notes": ["A learned potential took the relaxation's first steps, and DFT finished it. No distortion of lower symmetry was looked for, except any that an order of spins or orbitals brings, so the crystal may be unstable against one.", "The hull is built from a list of measured and predicted phases of these elements, in the same method. Most of those were relaxed by a learned potential and then loosely by DFT, which in a few left the potential's cell as it was.", "In our tests the cohesive energies of 22 transition metals missed by 0.4 eV per atom on average, and a compound carries its elements' errors in proportion.", "The states at the Fermi level are averaged over about 0.1 eV.", "A label such as Zr1 counts that element's sites, in the structure's order.", "The formation energy is relative to ω-Zr (lower in r²SCAN than its usual form), ω-Ti (lower in r²SCAN than its usual form), ferromagnetic fcc Ni, fcc Pd (ferromagnetic in r²SCAN, unlike the real metal; the moments lower that metal by about 10 meV per Pd atom) and black As (not its usual form).", "Our list of phases has no other structure of this formula, so none was compared."], "values": {"formation_energy_eV_per_atom": -0.809, "energy_above_hull_meV_per_atom": 53, "cohesive_energy_eV_per_atom": 4.95, "band_gap_eV": 0.0, "states_at_fermi_level_per_eV_per_atom": 0.17, "unenhanced_sommerfeld_coefficient_mJ_per_K2_per_mol_of_atoms": 0.41, "density_g_per_cm3": 7.54, "volume_Å3_per_atom": 16.27, "magnetic_order": "none", "dimensions_of_bonding": 3, "is_polar": true, "nearest_neighbours_Å": {"Ni–As": 2.35, "Pd–As": 2.44, "Zr–As": 2.61, "Ti–As": 2.64}, "neighbours": {"Zr1": "5 As (1 at 2.61, 2 at 2.68 and 2 at 2.75 Å), 5 Ni (2 at 2.95, 2 at 3.11 and 1 at 3.15 Å), 1 Pd at 2.95 Å and 4 Zr (1 at 3.36, 1 at 3.48 and 2 at 3.77 Å)", "Zr2": "5 As (2 at 2.71, 1 at 2.73 and 2 at 2.80 Å), 5 Ni (1 at 2.79, 2 at 2.85 and 2 at 2.90 Å), 1 Pd at 3.21 Å, 2 Ti at 3.34 Å and 2 Zr at 3.36 and 3.48 Å [1 more As at 3.59 Å]", "Ti": "5 As (2 at 2.64, 2 at 2.74 and 1 at 2.80 Å), 4 Ni (1 at 2.71, 2 at 2.78 and 1 at 2.98 Å), 2 Pd at 3.06 Å and 2 Zr at 3.34 Å [1 more As at 3.46 Å]", "Ni1": "4 As (1 at 2.35, 2 at 2.37 and 1 at 2.41 Å), 2 Ni at 2.62 Å, 2 Ti at 2.78 Å and 2 Zr at 2.79 and 3.15 Å [NiAs₄ tetrahedron, angles 101 to 114°]", "Ni2": "4 As (2 at 2.42, 1 at 2.54 and 1 at 2.68 Å), 2 Pd at 2.86 Å, 4 Zr (2 at 2.90 and 2 at 2.95 Å) and 1 Ti at 2.98 Å [NiAs₄ tetrahedron, uneven bonds, angles 93 to 120°]", "Ni3": "4 As (2 at 2.38, 1 at 2.42 and 1 at 2.44 Å), 2 Ni at 2.62 Å, 1 Ti at 2.71 Å and 4 Zr (2 at 2.85 and 2 at 3.11 Å) [NiAs₄ tetrahedron, angles 104 to 113°]", "Pd": "4 As (1 at 2.44, 2 at 2.49 and 1 at 2.54 Å), 2 Ni at 2.86 Å, 2 Zr at 2.95 and 3.21 Å and 2 Ti at 3.06 Å [PdAs₄ tetrahedron, angles 99 to 117°]", "As1 and As2": "3 Ni at 2.35 to 2.42 Å, 1 Pd at 2.44 to 2.54 Å, 2 Ti at 2.64 to 2.74 Å and 1 Zr at 2.61 to 2.73 Å", "As3": "4 Ni (2 at 2.37, 1 at 2.42 and 1 at 2.54 Å) and 4 Zr (2 at 2.68 and 2 at 2.80 Å)", "As4": "2 Ni at 2.44 and 2.68 Å, 2 Pd at 2.49 Å, 4 Zr (2 at 2.71 and 2 at 2.75 Å) and 1 Ti at 2.80 Å"}, "shortest_distances_of_other_pairs_Å": {"Ti–Ti": 3.77, "Pd–Pd": 3.77}, "lowest_mixture_of_other_formulas": [{"formula": "Zr2Ni3As3", "space_group": "Pnma", "share_of_atoms": 0.367, "formation_energy_eV_per_atom": -0.861, "structure_is_from": "OQMD"}, {"formula": "Ti3Ni4As4", "space_group": "Pm", "share_of_atoms": 0.333, "formation_energy_eV_per_atom": -0.76, "structure_is_from": "OQMD"}, {"formula": "Zr3Pd4As4", "space_group": "Pm", "share_of_atoms": 0.212, "formation_energy_eV_per_atom": -0.934, "structure_is_from": "OQMD"}, {"formula": "Zr2NiAs2", "space_group": "P6_3/mmc", "share_of_atoms": 0.069, "formation_energy_eV_per_atom": -1.142, "structure_is_from": "the Materials Project"}, {"formula": "ZrPd3", "space_group": "P6_3/mmc", "share_of_atoms": 0.018, "formation_energy_eV_per_atom": -0.847, "structure_is_from": "the Materials Project"}], "energy_above_that_mixture_meV_per_atom": 53}, "structure": {"cell": {"a": 6.541, "b": 3.774, "c": 7.249, "beta": 90.39}, "sites": [["Zr", "1a", 0, 0, 0], ["Zr", "1a", 0.4913, 0, 0.1374], ["Ti", "1b", 0.5491, 0.5, 0.515], ["Ni", "1a", 0.4008, 0, 0.7614], ["Ni", "1b", 0.1864, 0.5, 0.264], ["Ni", "1b", 0.6459, 0.5, 0.8792], ["Pd", "1a", 0.8924, 0, 0.3944], ["As", "1a", 0.2746, 0, 0.4574], ["As", "1a", 0.7636, 0, 0.7091], ["As", "1b", 0.2789, 0.5, 0.924], ["As", "1b", 0.7834, 0.5, 0.1934]], "relaxed_in": "r²SCAN", "before_relaxation": {"source": "a calculated one from the Open Quantum Materials Database", "space_group": "Pm", "cell": {"a": 6.54, "b": 3.785, "c": 7.323, "beta": 90.48}, "sites": [["Zr", "1a", 0, 0, 0], ["Zr", "1a", 0.4911, 0, 0.1387], ["Ti", "1b", 0.5508, 0.5, 0.5116], ["Ni", "1a", 0.4025, 0, 0.7599], ["Ni", "1b", 0.1855, 0.5, 0.2647], ["Ni", "1b", 0.6498, 0.5, 0.8785], ["Pd", "1a", 0.8918, 0, 0.3939], ["As", "1a", 0.2745, 0, 0.4579], ["As", "1a", 0.7672, 0, 0.707], ["As", "1b", 0.2803, 0.5, 0.9234], ["As", "1b", 0.7846, 0.5, 0.1927]]}}, "notes_on_the_results": {"notes": ["Through its 5 As, Zr1 shares edges with 4 Zr, 5 Ni and 1 Pd, and corners with 4 Zr (Zr–As–Zr 134 to 140°), 4 Ti, 5 Ni and 3 Pd. Through its 5 As, Zr2 shares edges with 4 Zr, 2 Ti, 5 Ni and 1 Pd, and corners with 4 Zr (Zr–As–Zr 134 to 140°), 5 Ni and 3 Pd. Through its 5 As, Ti shares edges with 2 Zr, 2 Ti, 4 Ni and 2 Pd, and corners with 4 Zr, 6 Ni and 2 Pd. Through its 4 As, Ni1 shares edges with 2 Zr, 2 Ti and 2 Ni, and corners with 6 Zr, 6 Ni (Ni–As–Ni 106 to 129°) and 2 Pd. Through its 4 As, Ni2 shares edges with 4 Zr, 1 Ti and 2 Pd, and corners with 2 Zr, 3 Ti and 8 Ni (Ni–As–Ni 103 to 129°). Through its 4 As, Ni3 shares edges with 4 Zr, 1 Ti and 2 Ni, and corners with 2 Zr, 3 Ti, 4 Ni (Ni–As–Ni 105 to 122°) and 4 Pd. Through its 4 As, Pd shares edges with 2 Zr, 2 Ti and 2 Ni, and corners with 6 Zr, 2 Ti, 6 Ni and 2 Pd (Pd–As–Pd 99°).", "No lower state came from starting with parallel or opposed spins.", "It has no gap, as the valence and conduction bands overlap, by at least 0.32 eV."]}, "run_times": {"relaxation_and_ground_state": ["The learned potential PET-OMat, first guess at the structure, which DFT may not use (11 atoms): 10 s on 4 vCPUs (Intel Xeon).", "r²SCAN single point, 3 runs (11 atoms): from 29 s (192 k-points, light settings) to 45 s (48 k-points, spin-polarised) on 4 vCPUs (Intel Xeon), summing to 1.8 min.", "r²SCAN single point, 8 runs: from 13 s (11 atoms, 192 k-points, spin-polarised, light settings) to 52 s (22 atoms, 96 k-points, spin-polarised, light settings) on 16 vCPUs, summing to 4.4 min.", "r²SCAN relaxation (11 atoms, 210 k-points, 5 steps): 36 s on 16 vCPUs (Intel Xeon).", "r²SCAN single point with band energies, 3 runs (11 atoms, 252 k-points): from 13 s (bands at 30 k-points) to 88 s (bands at 1,148 k-points) on 16 vCPUs (Intel Xeon), summing to 2.2 min.", "r²SCAN single point with band energies (11 atoms, 252 k-points, bands at 15 k-points): 1.8 min on 4 vCPUs (Intel Xeon).", "Together these used 2.2 vCPU-hours."]}}